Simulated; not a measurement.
{"material": "SrZr₀.₇₅Sn₀.₂₅O₃/LaScO₃ on KNbO₃(001)", "family": "junctions of perovskite oxides", "design": {"substrate": "KNbO3", "face": "001", "first": "SrZr0.75Sn0.25O3", "second": "LaScO3"}, "junction": "SrZr₀.₇₅Sn₀.₂₅O₃/LaScO₃ on KNbO₃(001)", "structure": "perovskite", "substrate": "KNbO₃", "face": "(001)", "method": {"program": "dft", "version": "0.2.0 for most permittivities and relaxations of superlattices", "settings": "PAW at 520 eV. Each layer is relaxed in r²SCAN as a strained bulk crystal. Its band edges are those of a dielectric-dependent hybrid, which is PBE0 with its share of exact exchange set once to the inverse of the layer's electronic permittivity in r²SCAN. r²SCAN adds the shifts from a finer k-mesh and from spin–orbit coupling. The potentials at the atoms of an r²SCAN superlattice line up the two layers, whose middles are held while the interfaces relax, and the barriers are the mean of its two interfaces'."}, "check_against_measurements": {"summary": "The barrier for holes was compared with five measured junctions (Schafranek et al., 2011; Treske et al., 2015; Baniecki et al., 2017; Kim et al., 2019; Hoffmann et al., 2026), which are too few for a verdict. Two of the five are photoemission values that their authors think 0.3 and 0.4 eV too small, and two more junctions were left out since laboratories disagree. Its mean error was 0.58 eV in a value, more than the measured values' mean size of 0.34 eV, and 0.43 eV in a change between two junctions, which beats predicting no change (0.73 eV) only through one of the five. Two barriers calculated as 1.1 eV were measured as 0.16 and 0.30 eV, and one calculated as −0.54 eV as 0.15 eV. HSE06, which hadn't been chosen beforehand, did better on the same five, with 0.37 eV in a value and 0.16 eV in a change. The barrier for electrons did worse than predicting no change, with a mean error of 1.2 eV on six junctions, whose values were derived from valence offsets and gaps, or from tunnelling fits that their authors call underestimates (Kim et al., 2017 and 2019; Cho et al., 2021). Alloys and the gaps are unchecked.", "properties": {"barrier for holes": {"bar": "missed, with too few cases, an error in a change of 0.43 eV, against a bar of 0.35 and 0.73 for predicting no change, and an error in a value of 0.58 eV, against a bar of 0.17", "least_change_taken_as_resolved": "0.75 eV"}}, "failed": {"barrier for electrons": "an error in a change of 0.83 eV, against a bar of 0.13 and 0.27 for predicting no change"}}, "warnings": "An alloy is one small ordered cell, the interfaces are undoped, and the atoms don't vibrate. Whether a layer could be grown, or would relax its strain, separate or take another structure, is untested. Each bulk layer keeps a centre of inversion, so a ferroelectric is calculated unpolarised. The superlattice's free planes can polarise. In five junctions with a titanate, barring their moves in the plane changed the r²SCAN line-up by up to 0.05 eV. Relaxed in the DFT code's r²SCAN, eleven alloys' lattice constants lay from 0.1% below to 0.8% above the interpolated ones, so an alloy's strains can be out by that much. Two B cations in equal amounts are in rock-salt order, whose gap may be far from a random alloy's. The layers share an AO plane at one interface and a BO₂ plane at the other, and the barriers are the mean of the two. Those planes leave no charge even where the cations' valences differ, so any electron gas is left out.", "definitions": "The barrier for electrons is the second layer's conduction edge less the first's, and that for holes is the first's valence edge less the second's. Of the four methods, the last is the result, and the only one that the check against measurements speaks of. The substrate only sets the lattice in the plane. Strain is positive under tension, against a lattice that in an alloy is interpolated linearly between calculated ones.", "barriers_from_the_first_layer_into_the_second_eV": {"r²SCAN": {"electrons": 0.173, "holes": -0.422}, "HSE06": {"electrons": 0.505, "holes": -0.496}, "dielectric-dependent hybrid": {"electrons": 0.368, "holes": -0.651}, "that hybrid with spin–orbit coupling": {"electrons": 0.395, "holes": -0.635}}, "calculated_alignment": "staggered (type II)", "layers": [{"material": "SrZr₀.₇₅Sn₀.₂₅O₃", "is_an_ordered_model_of_an_alloy": true, "strains_along_the_cell_vectors_in_the_plane_percent": [-2.38, -2.38], "principal_strains_in_the_plane_percent": [-2.38, -2.38], "strain_along_the_growth_percent": 2.51, "mean_bonds_A": {"Zr–O": 2.078, "Sn–O": 2.051}, "mean_B_O_B_angles_degrees": {"in the plane": 153.0, "across the plane": 173.1}, "electronic_permittivity_r2scan": 4.14, "share_of_exact_exchange": 0.242, "orbitals_of_the_edges_r2scan": {"valence": {"O 2p": 0.987, "Zr 4p": 0.012}, "conduction": {"O 2p": 0.093, "Zr 4d": 0.899}}, "gap_eV": {"r²SCAN": 4.725, "HSE06": 5.803, "dielectric-dependent hybrid": 6.481, "that hybrid with spin–orbit coupling": 6.437}, "structure_before_relaxing_A": {"symbols": ["O", "O", "O", "O", "O", "O", "O", "O", "O", "O", "O", "O", "Zr", "Zr", "Zr", "Sn", "Sr", "Sr", "Sr", "Sr"], "cell": [[5.652, 0.0, 0.0], [0.0, 5.652, 0.0], [0.0, 0.0, 8.307372]], "positions": [[1.2717, 1.5543, -0.207692], [4.0977, 1.2717, 0.207692], [1.5543, 4.3803, -0.207692], [4.3803, 4.0977, 0.207692], [0.28259, 0.0, 2.076843], [2.54341, 2.826, 2.076843], [1.5543, 1.2717, 4.361378], [4.3803, 1.5543, 3.945994], [1.2717, 4.0977, 4.361378], [4.0977, 4.3803, 3.945994], [-0.28259, 0.0, 6.230529], [3.10859, 2.826, 6.230529], [0.0, 0.0, 0.0], [2.826, 2.826, 0.0], [0.0, 0.0, 4.153686], [2.826, 2.826, 4.153686], [2.826, 0.0, 2.076843], [0.0, 2.826, 2.076843], [2.826, 0.0, 6.230529], [0.0, 2.826, 6.230529]]}, "structure_after_relaxing_A": {"symbols": ["O", "O", "O", "O", "O", "O", "O", "O", "O", "O", "O", "O", "Zr", "Zr", "Zr", "Sn", "Sr", "Sr", "Sr", "Sr"], "cell": [[5.652, 0.0, 0.0], [0.0, 5.652, 0.0], [-0.003556, -0.021623, 8.39315]], "positions": [[1.047414, 1.754065, 8.313703], [3.876437, 1.050813, 0.077126], [1.772008, 4.579564, 8.316024], [4.60103, 3.876312, 0.079447], [0.127703, -0.001519, 2.10047], [2.699327, 2.818186, 2.110056], [1.730507, 1.106165, 4.279139], [4.533112, 1.721424, 4.11482], [1.115333, 3.908953, 4.278329], [3.917937, 4.524212, 4.114011], [5.520741, -0.020103, 6.29268], [2.949118, 2.812191, 6.283094], [0.0, 0.0, -0.0], [2.826, 2.826, 0.0], [-0.001778, -0.010811, 4.196575], [2.824222, 2.815189, 4.196575], [2.799632, -0.002018, 2.112728], [0.022324, 2.819982, 2.112686], [2.848813, -0.019605, 6.280421], [-0.02588, 2.810395, 6.280464]]}}, {"material": "LaScO₃", "is_an_ordered_model_of_an_alloy": false, "strains_along_the_cell_vectors_in_the_plane_percent": [-1.41, -1.41], "principal_strains_in_the_plane_percent": [-1.41, -1.41], "strain_along_the_growth_percent": 1.09, "mean_bonds_A": {"Sc–O": 2.091}, "mean_B_O_B_angles_degrees": {"in the plane": 148.7, "across the plane": 149.5}, "electronic_permittivity_r2scan": 4.65, "share_of_exact_exchange": 0.215, "orbitals_of_the_edges_r2scan": {"valence": {"O 2p": 0.959, "La 5p": 0.011, "La 5d": 0.019, "La 4f": 0.006}, "conduction": {"O 2p": 0.025, "Sc 3d": 0.631, "La 5d": 0.106, "La 4f": 0.237}}, "gap_eV": {"r²SCAN": 4.476, "HSE06": 5.811, "dielectric-dependent hybrid": 6.198, "that hybrid with spin–orbit coupling": 6.197}, "structure_before_relaxing_A": {"symbols": ["O", "O", "O", "O", "O", "O", "O", "O", "O", "O", "O", "O", "Sc", "Sc", "Sc", "Sc", "La", "La", "La", "La"], "cell": [[5.652, 0.0, 0.0], [0.0, 5.652, 0.0], [0.0, 0.0, 8.176511]], "positions": [[1.2717, 1.5543, -0.20443], [4.0977, 1.2717, 0.20443], [1.5543, 4.3803, -0.20443], [4.3803, 4.0977, 0.20443], [0.282576, 0.0, 2.044128], [2.543424, 2.826, 2.044128], [1.2717, 1.5543, 4.292686], [4.0977, 1.2717, 3.883826], [1.5543, 4.3803, 4.292686], [4.3803, 4.0977, 3.883826], [-0.282576, 0.0, 6.132384], [3.108576, 2.826, 6.132384], [0.0, 0.0, 0.0], [2.826, 2.826, 0.0], [0.0, 0.0, 4.088256], [2.826, 2.826, 4.088256], [2.826, 0.0, 2.044128], [0.0, 2.826, 2.044128], [2.826, 0.0, 6.132384], [0.0, 2.826, 6.132384]]}, "structure_after_relaxing_A": {"symbols": ["O", "O", "O", "O", "O", "O", "O", "O", "O", "O", "O", "O", "Sc", "Sc", "Sc", "Sc", "La", "La", "La", "La"], "cell": [[5.652, 0.0, 0.0], [0.0, 5.652, 0.0], [0.0, 0.0, 8.195259]], "positions": [[1.158103, 1.67205, 7.769536], [3.984103, 1.15395, 0.425723], [1.667897, 4.49805, 7.769536], [4.493897, 3.97995, 0.425723], [0.537649, 0.154077, 2.048815], [2.288351, 2.980077, 2.048815], [1.158103, 1.67205, 4.523353], [3.984103, 1.15395, 3.671907], [1.667897, 4.49805, 4.523353], [4.493897, 3.97995, 3.671907], [5.114351, -0.154077, 6.146444], [3.363649, 2.671923, 6.146444], [-0.0, 0.0, -0.0], [2.826, 2.826, -0.0], [0.0, 0.0, 4.09763], [2.826, 2.826, 4.09763], [2.88535, -0.21777, 2.048815], [-0.05935, 2.60823, 2.048815], [2.76665, 0.21777, 6.146444], [0.05935, 3.04377, 6.146444]]}}], "superlattice": {"thicknesses_A": {"LaScO₃": 22.5, "SrZr₀.₇₅Sn₀.₂₅O₃": 27.3}, "atoms_held": [1, 3, 6, 8, 11, 14, 17, 20, 23, 26, 29, 31, 34, 36, 39, 42, 45, 48, 51, 53, 56, 59, 63, 66, 70, 73, 76, 79, 82, 85, 89, 92, 95, 98, 102, 105, 108, 111, 115, 118], "structure_before_relaxing_A": {"symbols": ["O", "O", "O", "O", "O", "O", "O", "O", "O", "O", "O", "O", "O", "O", "O", "O", "O", "O", "O", "O", "O", "O", "O", "O", "O", "O", "O", "O", "O", "O", "O", "O", "O", "Sc", "Sc", "Sc", "Sc", "Sc", "Sc", "Sc", "Sc", "Sc", "Sc", "Sc", "La", "La", "La", "La", "La", "La", "La", "La", "La", "La", "La", "O", "O", "O", "O", "O", "O", "O", "O", "O", "O", "O", "O", "O", "O", "O", "O", "O", "O", "O", "O", "O", "O", "O", "O", "O", "O", "O", "O", "O", "O", "O", "O", "O", "O", "O", "O", "O", "O", "O", "Zr", "Zr", "Zr", "Zr", "Zr", "Zr", "Zr", "Zr", "Zr", "Zr", "Sn", "Sn", "Sn", "Sr", "Sr", "Sr", "Sr", "Sr", "Sr", "Sr", "Sr", "Sr", "Sr", "Sr", "Sr", "Sr"], "cell": [[5.652, 0.0, 0.0], [0.0, 5.652, 0.0], [-0.011557, -0.070275, 49.8147]], "positions": [[1.146546, 1.601775, 49.388977], [1.158103, 1.67205, 7.769536], [1.158103, 1.67205, 15.964795], [3.984103, 1.15395, 8.620982], [3.984103, 1.15395, 16.816241], [1.65634, 4.427775, 49.388977], [1.667897, 4.49805, 7.769536], [1.667897, 4.49805, 15.964795], [4.493897, 3.97995, 8.620982], [4.493897, 3.97995, 16.816241], [0.537649, 0.154077, 2.048815], [0.537649, 0.154077, 10.244074], [0.537649, 0.154077, 18.439333], [2.288351, 2.980077, 2.048815], [2.288351, 2.980077, 10.244074], [2.288351, 2.980077, 18.439333], [1.158103, 1.67205, 4.523353], [1.158103, 1.67205, 12.718612], [1.158103, 1.67205, 20.913871], [3.984103, 1.15395, 3.671907], [3.984103, 1.15395, 11.867166], [3.984103, 1.15395, 20.062425], [1.667897, 4.49805, 4.523353], [1.667897, 4.49805, 12.718612], [1.667897, 4.49805, 20.913871], [4.493897, 3.97995, 3.671907], [4.493897, 3.97995, 11.867166], [4.493897, 3.97995, 20.062425], [5.114351, 5.497923, 6.146444], [5.114351, 5.497923, 14.341703], [3.363649, 2.671923, 6.146444], [3.363649, 2.671923, 14.341703], [3.363649, 2.671923, 22.536962], [-0.0, -0.0, -0.0], [-0.0, -0.0, 8.195259], [-0.0, -0.0, 16.390518], [2.826, 2.826, 8.195259], [2.826, 2.826, 16.390518], [-0.0, -0.0, 4.09763], [-0.0, -0.0, 12.292889], [-0.0, -0.0, 20.488148], [2.826, 2.826, 4.09763], [2.826, 2.826, 12.292889], [2.826, 2.826, 20.488148], [2.88535, 5.43423, 2.048815], [2.88535, 5.43423, 10.244074], [2.88535, 5.43423, 18.439333], [5.59265, 2.60823, 2.048815], [5.59265, 2.60823, 10.244074], [5.59265, 2.60823, 18.439333], [2.76665, 0.21777, 6.146444], [2.76665, 0.21777, 14.341703], [0.05935, 3.04377, 6.146444], [0.05935, 3.04377, 14.341703], [0.05935, 3.04377, 22.536962], [1.050081, 1.770282, 24.555803], [1.046525, 1.748659, 32.948953], [1.042969, 1.727036, 41.342103], [3.875548, 1.045407, 24.712376], [3.871992, 1.023784, 33.105526], [3.868436, 1.002161, 41.498676], [3.876437, 1.050813, 0.077126], [1.774675, 4.595781, 24.558124], [1.771119, 4.574158, 32.951274], [1.767563, 4.552535, 41.344424], [4.600141, 3.870906, 24.714697], [4.596585, 3.849283, 33.107847], [4.593029, 3.82766, 41.500997], [4.60103, 3.876312, 0.079447], [0.126814, -0.006925, 26.73572], [0.123258, -0.028548, 35.12887], [0.119702, -0.050171, 43.52202], [2.698438, 2.81278, 26.745306], [2.694882, 2.791157, 35.138456], [2.691326, 2.769534, 43.531606], [1.729618, 1.100759, 28.914389], [1.726062, 1.079136, 37.307539], [1.722506, 1.057513, 45.700689], [4.532223, 1.716018, 28.75007], [4.528667, 1.694395, 37.14322], [4.525111, 1.672772, 45.53637], [1.114444, 3.903547, 28.913579], [1.110888, 3.881924, 37.306729], [1.107332, 3.860301, 45.699879], [3.917048, 4.518806, 28.749261], [3.913492, 4.497183, 37.142411], [3.909936, 4.47556, 45.535561], [5.523408, -0.003886, 22.53478], [5.519852, -0.025509, 30.92793], [5.516296, -0.047132, 39.32108], [5.51274, 5.583245, 47.71423], [2.948229, 2.806785, 30.918344], [2.944673, 2.785162, 39.311494], [2.941117, 2.763539, 47.704644], [-0.000889, -0.005406, 24.63525], [-0.004445, -0.027029, 33.0284], [-0.008001, -0.048652, 41.42155], [2.825111, 2.820594, 24.63525], [2.821555, 2.798971, 33.0284], [2.817999, 2.777348, 41.42155], [2.826, 2.826, 0.0], [-0.002667, -0.016217, 28.831825], [-0.006223, -0.03784, 37.224975], [-0.009779, -0.059463, 45.618125], [2.823333, 2.809783, 28.831825], [2.819777, 2.78816, 37.224975], [2.816221, 2.766537, 45.618125], [2.798743, -0.007424, 26.747978], [2.795187, -0.029047, 35.141128], [2.791631, -0.05067, 43.534278], [0.021435, 2.814576, 26.747936], [0.017879, 2.792953, 35.141086], [0.014323, 2.77133, 43.534236], [2.85148, -0.003388, 22.522521], [2.847924, -0.025011, 30.915671], [2.844368, -0.046634, 39.308821], [2.840812, 5.583743, 47.701971], [5.625231, 2.804989, 30.915714], [5.621675, 2.783366, 39.308864], [5.618119, 2.761743, 47.702014]]}, "structure_after_relaxing_A": {"symbols": ["O", "O", "O", "O", "O", "O", "O", "O", "O", "O", "O", "O", "O", "O", "O", "O", "O", "O", "O", "O", "O", "O", "O", "O", "O", "O", "O", "O", "O", "O", "O", "O", "O", "Sc", "Sc", "Sc", "Sc", "Sc", "Sc", "Sc", "Sc", "Sc", "Sc", "Sc", "La", "La", "La", "La", "La", "La", "La", "La", "La", "La", "La", "O", "O", "O", "O", "O", "O", "O", "O", "O", "O", "O", "O", "O", "O", "O", "O", "O", "O", "O", "O", "O", "O", "O", "O", "O", "O", "O", "O", "O", "O", "O", "O", "O", "O", "O", "O", "O", "O", "O", "Zr", "Zr", "Zr", "Zr", "Zr", "Zr", "Zr", "Zr", "Zr", "Zr", "Sn", "Sn", "Sn", "Sr", "Sr", "Sr", "Sr", "Sr", "Sr", "Sr", "Sr", "Sr", "Sr", "Sr", "Sr", "Sr"], "cell": [[5.652, 0.0, 0.0], [0.0, 5.652, 0.0], [-0.011557, -0.070275, 49.8147]], "positions": [[1.050079, 1.69718, 49.586402], [1.158103, 1.67205, 7.769536], [1.156046, 1.672831, 15.960464], [3.984103, 1.15395, 8.620982], [3.97887, 1.151169, 16.818344], [1.766453, 4.525429, 49.596861], [1.667897, 4.49805, 7.769536], [1.666251, 4.499, 15.963995], [4.493897, 3.97995, 8.620982], [4.492851, 3.981304, 16.825706], [0.506786, 0.145338, 2.059833], [0.537649, 0.154077, 10.244074], [0.52943, 0.157023, 18.435958], [2.332086, 2.949045, 2.04199], [2.288351, 2.980077, 10.244074], [2.295164, 2.970315, 18.432876], [1.160036, 1.671261, 4.51769], [1.158103, 1.67205, 12.718612], [1.113582, 1.696106, 20.870787], [3.985164, 1.157762, 3.672605], [3.984103, 1.15395, 11.867166], [3.981417, 1.161565, 20.072109], [1.670316, 4.496282, 4.510707], [1.667897, 4.49805, 12.718612], [1.606442, 4.444965, 20.853117], [4.489782, 3.978914, 3.670438], [4.493897, 3.97995, 11.867166], [4.476444, 3.978555, 20.118082], [5.112692, 5.494202, 6.147382], [5.114351, 5.497923, 14.341703], [3.364708, 2.671256, 6.147338], [3.363649, 2.671923, 14.341703], [3.291768, 2.743177, 22.582724], [0.039709, -0.022174, -0.034535], [0.0, 0.0, 8.195259], [-0.003484, 0.002992, 16.391307], [2.826, 2.826, 8.195259], [2.825259, 2.825872, 16.391988], [-0.008104, -0.004269, 4.095741], [0.0, 0.0, 12.292889], [0.010906, 0.003921, 20.476371], [2.837172, 2.825298, 4.111728], [2.826, 2.826, 12.292889], [2.793557, 2.817559, 20.478328], [2.863938, 5.440446, 2.04539], [2.88535, 5.43423, 10.244074], [2.879557, 5.436567, 18.450454], [5.596352, 2.590614, 2.041361], [5.59265, 2.60823, 10.244074], [5.588047, 2.616881, 18.456769], [2.76518, 0.214464, 6.146434], [2.76665, 0.21777, 14.341703], [0.062564, 3.041726, 6.146269], [0.05935, 3.04377, 14.341703], [0.03204, 3.055011, 22.449818], [1.084025, 1.756554, 24.312705], [1.046525, 1.748659, 32.948953], [1.039872, 1.730614, 41.32907], [3.880809, 1.071927, 24.893237], [3.871992, 1.023784, 33.105526], [3.871636, 1.008598, 41.505136], [3.978272, 1.163669, 0.375414], [1.698727, 4.536271, 24.379831], [1.771119, 4.574158, 32.951274], [1.767931, 4.554873, 41.331431], [4.598879, 3.893189, 24.85913], [4.596585, 3.849283, 33.107847], [4.585932, 3.834173, 41.508939], [4.495715, 3.973819, 0.377507], [0.249794, 0.037388, 26.730383], [0.123258, -0.028548, 35.12887], [0.161392, -0.061414, 43.523681], [2.581542, 2.840676, 26.746468], [2.694882, 2.791157, 35.138456], [2.645391, 2.757225, 43.525725], [1.726114, 1.105567, 28.965041], [1.726062, 1.079136, 37.307539], [1.69971, 1.089437, 45.751661], [4.506534, 1.693213, 28.707258], [4.528667, 1.694395, 37.14322], [4.522889, 1.670452, 45.47332], [1.117587, 3.911131, 28.95734], [1.110888, 3.881924, 37.306729], [1.14503, 3.890856, 45.753844], [3.944164, 4.493577, 28.706607], [3.913492, 4.497183, 37.142411], [3.918934, 4.467306, 45.464894], [5.25204, -0.136655, 22.579958], [5.49495, -0.011993, 30.92444], [5.516296, -0.047132, 39.32108], [5.373754, 5.553205, 47.707274], [2.976107, 2.819703, 30.915798], [2.944673, 2.785162, 39.311494], [3.07812, 2.743769, 47.691822], [-0.037129, 0.037695, 24.617918], [-0.004445, -0.027029, 33.0284], [-0.006068, -0.045264, 41.429997], [2.862439, 2.851246, 24.629559], [2.821555, 2.798971, 33.0284], [2.813767, 2.780003, 41.418808], [2.779622, 2.80958, -0.05532], [0.007047, -0.014767, 28.827353], [-0.006223, -0.03784, 37.224975], [-0.020855, -0.055033, 45.640971], [2.814365, 2.808845, 28.830179], [2.819777, 2.78816, 37.224975], [2.827766, 2.768424, 45.60174], [2.788818, -0.021445, 26.782851], [2.795187, -0.029047, 35.141128], [2.781339, -0.035336, 43.528254], [0.026173, 2.80882, 26.774859], [0.017879, 2.792953, 35.141086], [0.022129, 2.790031, 43.528972], [2.777025, 0.187679, 22.477344], [2.857436, -0.036983, 30.922245], [2.844368, -0.046634, 39.308821], [2.842128, 5.580969, 47.668028], [5.616849, 2.794443, 30.92061], [5.621675, 2.783366, 39.308864], [5.622124, 2.773224, 47.670031]]}}, "run_times": ["r²SCAN relaxation of a strained layer in the DFT code, 4 runs (20 atoms): 29 to 48 s each on 16 vCPUs (AMD EPYC).", "r²SCAN bands and permittivity of a strained layer in the DFT code, 2 runs (20 atoms): 83 to 100 s each on 16 vCPUs (AMD EPYC, Intel Xeon).", "r²SCAN, HSE06, dielectric-dependent hybrid and spin–orbit levels of a strained layer in the DFT code, 2 runs (20 atoms): 119 to 157 s each on 16 vCPUs (AMD EPYC).", "r²SCAN relaxation of the superlattice (120 atoms): 175 s on 16 vCPUs (AMD EPYC)."]}